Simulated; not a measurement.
{"formula": "ScZrS3", "space_group": "P-6c2", "property": "relaxed structure and formation energy", "method": {"name": "r²SCAN", "program": "dft", "known_error": "On compounds other than oxides and halides in our tests, it missed measured formation enthalpies by 0.06 eV per atom and volumes by 1.6% on average. Its competing phases and elements may have used any of our builds. Put on one zero, their energies agreed within 0.13 meV per atom in nine of ten, but about one magnetic run in fifty ended in another state."}, "notes": ["A learned potential took the relaxation's first steps, and DFT finished it. No distortion of lower symmetry was looked for, except any that an order of spins or orbitals brings, so the crystal may be unstable against one.", "The hull is built from a list of measured and predicted phases of these elements, in the same method. Most of those were relaxed by a learned potential and then loosely by DFT, which in a few left the potential's cell as it was.", "In our tests the cohesive energies of 22 transition metals missed by 0.4 eV per atom on average, and a compound carries its elements' errors in proportion.", "The states at the Fermi level are averaged over about 0.1 eV.", "The formation energy is relative to hcp Sc (ferromagnetic in r²SCAN, unlike the real metal; the moments lower that metal by about 40 meV per Sc atom), ω-Zr (lower in r²SCAN than its usual form) and orthorhombic S₈.", "Our list of phases has no other structure of this formula, so none was compared."], "structure": {"cell": {"a": 6.357, "c": 6.282}, "sites": [["Sc", "2a", 0, 0, 0], ["Zr", "2c", "1/3", "2/3", 0], ["S", "6k", 0.0166, 0.3313, 0.25]], "relaxed_in": "r²SCAN", "before_relaxation": {"source": "a calculated one from the Alexandria database", "space_group": "P-6c2", "cell": {"a": 6.391, "c": 6.301}, "sites": [["Sc", "2a", 0, 0, 0], ["Zr", "2c", "1/3", "2/3", 0], ["S", "6k", 0.0173, 0.3311, 0.25]]}}, "values": {"formation_energy_eV_per_atom": -1.949, "energy_above_hull_meV_per_atom": 83, "cohesive_energy_eV_per_atom": 5.67, "band_gap_eV": 0.0, "states_at_fermi_level_per_eV_per_atom": 0.22, "unenhanced_sommerfeld_coefficient_mJ_per_K2_per_mol_of_atoms": 0.52, "density_g_per_cm3": 3.51, "volume_Å3_per_atom": 21.98, "magnetic_order": "none", "dimensions_of_bonding": 3, "is_polar": false, "nearest_neighbours_Å": {"Sc–S": 2.59, "Zr–S": 2.6}, "neighbours": {"Sc": "6 S at 2.59 Å and 2 Sc at 3.14 Å [ScS₆ octahedron, angles 87 to 96°]", "Zr": "6 S at 2.60 Å and 2 Zr at 3.14 Å [ZrS₆ octahedron, angles 87 to 96°]", "S": "2 Sc at 2.59 Å and 2 Zr at 2.60 Å"}, "shortest_distances_of_other_pairs_Å": {"Sc–Zr": 3.67}, "lowest_mixture_of_other_formulas": [{"formula": "Sc2S3", "space_group": "Fddd", "share_of_atoms": 0.5, "formation_energy_eV_per_atom": -2.197, "structure_is_from": "the Materials Project"}, {"formula": "Zr2S3", "space_group": "C2/m", "share_of_atoms": 0.5, "formation_energy_eV_per_atom": -1.866, "structure_is_by_analogy": true}], "energy_above_that_mixture_meV_per_atom": 83}, "notes_on_the_results": {"notes": ["Through its 6 S, Sc shares faces with 2 Sc, edges with 3 Zr, and corners with 6 Zr. Through its 6 S, Zr shares faces with 2 Zr, edges with 3 Sc, and corners with 6 Sc.", "No lower state came from starting with parallel or opposed spins.", "Its electrons could fill whole bands, but these overlap the next by at least 1.08 eV."]}, "run_times": {"relaxation_and_ground_state": ["The learned potential PET-MAD, first guess at the structure, which DFT may not use (10 atoms): 14 s on 4 vCPUs (AMD EPYC).", "r²SCAN single point, 7 runs (10 atoms): from 9 s (4×4×4 k-mesh, spin-polarised) to 30 s (6×6×6 k-mesh, spin-polarised, light settings) on 4 vCPUs, summing to 2.1 min.", "r²SCAN single point, 4 runs (20 atoms, 108 k-points, spin-polarised, light settings): 12 to 37 s each on 16 vCPUs, summing to 93 s.", "r²SCAN relaxation (10 atoms, 6×6×6 k-mesh, 5 steps): 27 s on 4 vCPUs (Intel Xeon).", "r²SCAN single point with band energies (10 atoms, 252 k-points, bands at 120 k-points): 13 s on 16 vCPUs (Intel Xeon).", "Together these used 39 vCPU-minutes."]}}